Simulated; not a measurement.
{"title": "Electromigration barriers: the Ir vacancy on Ir(210)", "crystal": {"formula": "Ir", "structure": "fcc", "space group": "Fm-3m (225)", "r²SCAN conventional cell's edges in Å, and its angles": [3.845, 3.845, 3.845, 90.0, 90.0, 90.0]}, "face": "An ideal cut, bare and relaxed, with no search for a reconstruction.", "method": "Plane-wave PAW DFT, in a periodic slab of 88 atoms, 8.4 Å thick, with its lowest layers held, about 15 Å of vacuum and a dipole correction, at the perfect crystal's lattice at 0 K, with no spin–orbit coupling or zero-point energy. The learned potential PET-MAD proposed the starting structures, and gives none of the values. Structures and vibrations are r²SCAN's, without spin, with 0.25 eV of Gaussian smearing and k-points about 0.20 Å⁻¹ apart. Energies are single points on an interpolated mesh that is twice as fine, extrapolated from 0.15 eV of smearing to none, each with a search for lower electronic and magnetic states at 0.41 Å⁻¹. PBEsol and RPBE take those structures, scaled to their own volumes of the crystal. The smooth cutoff's middle is 570 eV in r²SCAN and 360 eV in the others. The vibrations of the saddle of hop 2 were run separately, in 24 minutes on an H100, and aren't among its listed runs.", "lab_check": "This method missed its lab check. The main method differed from 11 measured barriers of a metal's own adatom, on faces of Al, Cu, Ir, Rh and W, by 22% on average (9 too high), and gave no value for 1 more. Our limit for passing is 20%. Vacancies, formation energies and compounds' faces are unchecked.", "our_tests": "In r²SCAN, on pure metals, larger slabs moved 47 defects' easiest barriers on average by 5% of their mean size (0.29 eV at most, and 8 by over 10%), their formation energies by 10% (0.22 eV, and 22), and 39 activation energies by 4% (0.28 eV, and 7). Denser k-points moved barriers and activation energies by under 1% on average, and δD's prefactor by up to twofold. Compounds' faces weren't tested so. A search can miss a lower form or route. ", "about": "As this defect travels it carries 1 Ir atom the other way. A migration barrier is the highest saddle of the lowest route found on which the defect advances without end, over the lowest form that has the same atoms, which needn't lie on that route. How much it carries depends on its number too, so the activation energy adds its formation energy, with atoms taken from or given to the bulk. δD is its number per area in equilibrium, with its vibrations' entropy, times its diffusion coefficient and an atom's volume, on a terrace with no steps or thermal expansion. Neither δD nor the activation energy is given where it forms for under 0.15 eV in this slab, since a face with so cheap a defect wouldn't stay as it was cut. Rates are from classical harmonic transition-state theory, with the forms in equilibrium with each other, and are poor for barriers under about 0.15 eV. All methods use r²SCAN's vibrations of all the free atoms, in which any mode under 0.7 THz counts as that, but for a saddle's unstable one. Diffusion is that of a walk on the listed hops. A hop with no prefactor of its own takes that of r²SCAN's limiting one, and a form with no vibrations of its own takes the entropy of r²SCAN's lowest. The walk's count of parallel paths can be threefold off. The temperatures stand for a working chip, an accelerated test and the hottest step in making its wiring, at zero pressure. The current's force isn't calculated here. Lengths are in Å, volumes in Å³, charges in e and moments in μB. Bader charges are rough, and are left out where the program found their basins unstable.", "search": {"about": "The potential tried hops of near atoms into an empty site, and of two in a chain where one alone fell back. The defect had to stay within about 5 Å across, with at most three further misplaced atoms or empty sites, and no deeper than 1.6 Å. That width left out its displaced neighbours. A second search, from another seed, went on from the first. It sought no saddle over 7 eV. r²SCAN screened the likely hops by single points, and refined the lowest routes by climbing-image elastic bands.", "on the potential": {"forms": 3, "elastic bands": 41}, "in r²SCAN": {"single points": 7, "relaxations": 3, "elastic bands": 4}}, "formation energy of its lowest form, eV": {"r²SCAN": -0.22, "PBEsol": -0.23, "RPBE": -0.23, "spread": "0.01 eV, or 3% of their mean size"}, "supercell": [[7.69, -8.5976, 0.0], [7.69, 8.5976, 0.0], [0.0, 0.0, 24.0]], "top layers of the clean face, in r²SCAN": {"Ir": {"mean Bader charge": -0.03}}, "forms, with energies over each method's lowest": [{"form": 1, "energy, eV": {"r²SCAN": 0.0, "PBEsol": 0.0, "RPBE": 0.0}, "in r²SCAN": {"parts": [{"part": "Ir vacancy", "site's depth under the top": 0.0, "neighbours": {"Ir": "1 at 2.52, 2 at 2.54, 3 at 2.74"}, "neighbours in the perfect cell": {"Ir": "3 at 2.59, 3 at 2.68"}}], "structure": {"elements, in order": "Ir87", "positions": [[0.0, 0.0, 6.5], [3.845, 2.5793, 7.3598], [1.9225, 0.8598, 8.2195], [9.6124, -5.1585, 9.0793], [3.845, 0.0, 6.5], [7.69, 2.5793, 7.3598], [5.7675, 0.8598, 8.2195], [5.7675, 3.4391, 9.0793], [5.7675, 4.2988, 6.5], [1.9225, -1.7195, 7.3598], [7.69, 5.1586, 8.2195], [7.69, 7.7379, 9.0793], [5.7675, -4.2988, 6.5], [9.6125, -1.7195, 7.3598], [7.69, -3.439, 8.2195], [7.69, -0.8597, 9.0793], [7.69, 0.0, 6.5], [11.5349, 2.5793, 7.3598], [9.6125, 0.8598, 8.2195], [9.6125, 3.4391, 9.0793], [9.6125, 4.2988, 6.5], [5.7675, -1.7195, 7.3598], [3.845, -3.439, 8.2195], [3.845, -0.8597, 9.0793], [9.6125, -4.2988, 6.5], [13.4574, -1.7195, 7.3598], [11.5349, -3.439, 8.2195], [11.5349, -0.8597, 9.0793], [11.5349, 0.0, 6.5], [7.69, -6.0183, 7.3598], [13.4574, 0.8598, 8.2195], [5.7675, -5.1585, 9.0793], [3.8415, 1.7038, 9.9175], [1.9182, 0.0081, 10.7954], [9.6072, -5.988, 11.6057], [3.8511, 0.8951, 12.4709], [3.8545, 3.4353, 13.3971], [1.97, 1.7358, 14.1288], [7.69, 1.7028, 9.9138], [5.7696, 0.0075, 10.7854], [5.7692, 2.6121, 11.6035], [7.6899, 0.9102, 12.4846], [7.6898, 3.4249, 13.4095], [5.7634, 1.7154, 14.1615], [3.8295, -0.0098, 14.8719], [9.6111, 6.0046, 9.9208], [7.6899, 4.3081, 10.7871], [7.6898, 6.9367, 11.6228], [9.6281, 5.1959, 12.4828], [1.8721, -0.8449, 13.406], [7.6901, 5.9849, 14.0995], [5.768, 4.3029, 14.8984], [9.621, -2.5919, 9.9295], [7.6899, -4.2949, 10.7847], [7.69, -1.6896, 11.6103], [9.6102, -3.405, 12.4889], [9.6013, -0.8748, 13.3963], [7.69, -2.586, 14.1599], [5.7467, -4.301, 14.9017], [11.5385, 1.7038, 9.9175], [9.6104, 0.0075, 10.7854], [9.6106, 2.6121, 11.6034], [11.5287, 0.8951, 12.471], [11.5255, 3.4354, 13.3972], [9.6163, 1.7154, 14.1613], [7.6898, -0.0029, 14.9027], [5.759, -2.5919, 9.9296], [3.8427, -4.2917, 10.7789], [3.8454, -1.6878, 11.6096], [5.7698, -3.405, 12.4889], [5.7785, -0.875, 13.3961], [3.836, -2.559, 14.176], [9.6116, 4.3028, 14.8981], [5.7688, 6.0046, 9.9209], [11.5371, -4.2919, 10.7789], [11.5345, -1.6879, 11.6096], [5.7519, 5.1958, 12.4829], [13.5078, -0.8451, 13.406], [11.5438, -2.5587, 14.176], [9.6331, -4.3011, 14.9017], [7.6899, -6.8903, 9.9106], [13.4616, 0.008, 10.7955], [5.7726, -5.988, 11.6058], [7.6899, -7.715, 12.5382], [7.69, -5.2026, 13.4304], [13.4099, 1.7356, 14.1289], [11.5502, -0.0099, 14.872]]}}}, {"form": 2, "energy, eV": {"r²SCAN": 0.68, "PBEsol": 0.83, "RPBE": 0.58}, "in r²SCAN": {"parts": [{"part": "Ir vacancy", "site's depth under the top": 0.0}, {"part": "Ir vacancy", "site's depth under the top": 0.0}, {"part": "Ir adatom", "height over the top": 0.68, "straight beneath": "Ir, 8.2 down", "neighbours": {"Ir": "1 at 2.43, 2 at 2.50, 1 at 2.68"}}], "the parts' distances from each other": [4.71, 2.49, 2.83]}}, {"form": 3, "energy, eV": {"r²SCAN": 1.27, "PBEsol": 1.57, "RPBE": 1.26}, "in r²SCAN": {"parts": [{"part": "Ir vacancy", "site's depth under the top": 1.5}], "other atoms far off any site, with that distance": [["Ir", 0.72], ["Ir", 0.71]]}}], "hops, with energies likewise": [{"hop": 1, "from form": 1, "to form": 3, "moves": ["Ir goes 1.88 Å, from Ir's site to Ir's site"], "saddle, eV": {"r²SCAN": 1.28, "PBEsol": 1.57, "RPBE": 1.27}, "r²SCAN Vineyard prefactor from form 1, THz": 18.0}, {"hop": 2, "from form": 1, "to form": 2, "moves": ["Ir goes 2.84 Å, from Ir's site to off the sites"], "saddle, eV": {"r²SCAN": 1.41, "PBEsol": 1.53, "RPBE": 1.25}, "r²SCAN Vineyard prefactor from form 1, THz": 9.0}, {"hop": 3, "from form": 1, "to form": 2, "moves": ["Ir goes 2.49 Å, from Ir's site to off the sites"], "saddle, eV": {"r²SCAN": 1.47, "PBEsol": 1.58, "RPBE": 1.32}, "r²SCAN Vineyard prefactor from form 1, THz": 4.2}], "directions": {"along [001]": {"the hops in one period of r²SCAN's route, each in some orientation and sense": [1, 1], "limiting hop": {"r²SCAN": 1, "PBEsol": 1, "RPBE": 1}, "migration barrier, eV": {"r²SCAN": 1.28, "PBEsol": 1.57, "RPBE": 1.27, "spread": "0.30 eV, or 22% of their mean size"}, "rates": {"r²SCAN unstable mode, i THz": 0.5, "r²SCAN Vineyard prefactor from form 1, in the fixed cell, THz": 18.0, "log10 of the passages over one such saddle each way, per second, over the number of defects in the lowest form": {"100 °C": {"r²SCAN": -4.0, "PBEsol": -7.9, "RPBE": -3.8, "spread": 4.1}, "300 °C": {"r²SCAN": 2.1, "PBEsol": -0.5, "RPBE": 2.1, "spread": 2.6}, "400 °C": {"r²SCAN": 3.7, "PBEsol": 1.5, "RPBE": 3.8, "spread": 2.3}}}, "log10 of the defect's own diffusion coefficient at 300 °C, in cm²/s": {"r²SCAN": -13.1, "PBEsol": -15.6, "RPBE": -13.0}, "limiting saddle, in r²SCAN": {"moving atoms": [{"element": "Ir", "off the straight line": 0.09, "neighbours": {"Ir": "1 at 2.41, 1 at 2.54, 2 at 2.57, 1 at 2.93"}, "Bader charge": -0.02}], "structure": {"elements, in order": "Ir87", "positions": [[0.0, 0.0, 6.5], [3.845, 2.5793, 7.3598], [1.9225, 0.8598, 8.2195], [9.6125, -5.1585, 9.0793], [3.845, 0.0, 6.5], [7.69, 2.5793, 7.3598], [5.7675, 0.8598, 8.2195], [5.7675, 3.4391, 9.0793], [5.7675, 4.2988, 6.5], [1.9225, -1.7195, 7.3598], [7.69, 5.1586, 8.2195], [7.69, 7.7379, 9.0793], [5.7675, -4.2988, 6.5], [9.6125, -1.7195, 7.3598], [7.69, -3.439, 8.2195], [7.69, -0.8597, 9.0793], [7.69, 0.0, 6.5], [11.5349, 2.5793, 7.3598], [9.6125, 0.8598, 8.2195], [9.6125, 3.4391, 9.0793], [9.6125, 4.2988, 6.5], [5.7675, -1.7195, 7.3598], [3.845, -3.439, 8.2195], [3.845, -0.8597, 9.0793], [9.6125, -4.2988, 6.5], [13.4574, -1.7195, 7.3598], [11.5349, -3.439, 8.2195], [11.5349, -0.8597, 9.0793], [11.5349, 0.0, 6.5], [7.69, -6.0183, 7.3598], [13.4574, 0.8598, 8.2195], [5.7675, -5.1585, 9.0793], [3.8356, 1.6994, 9.9123], [1.9242, 0.0087, 10.7986], [9.609, -5.9948, 11.5995], [3.8214, 0.8739, 12.5041], [3.8941, 3.4575, 13.4177], [1.923, 1.879, 14.1225], [7.6825, 1.6995, 9.9134], [5.7551, 0.0044, 10.7887], [5.7472, 2.5961, 11.6123], [7.6767, 0.876, 12.4752], [7.6941, 3.3809, 13.3894], [5.7771, 1.7172, 14.1615], [3.312, -0.2401, 14.6959], [9.6128, 6.0087, 9.934], [7.6876, 4.2989, 10.7901], [7.7006, 6.9074, 11.6026], [9.6148, 5.2048, 12.493], [0.7438, -0.344, 14.6651], [7.7317, 6.0067, 14.1386], [5.8344, 4.3157, 14.8871], [9.6141, -2.5885, 9.9293], [7.6889, -4.2958, 10.7813], [7.6896, -1.6904, 11.6014], [9.6119, -3.4005, 12.4751], [9.6096, -0.8846, 13.3961], [7.668, -2.5569, 14.1591], [5.7063, -4.2849, 14.883], [11.5439, 1.6999, 9.9132], [9.6121, 0.0156, 10.7886], [9.6117, 2.5998, 11.5986], [11.544, 0.8785, 12.4722], [11.5283, 3.3844, 13.3929], [9.6095, 1.6949, 14.1481], [7.6753, -0.0157, 14.8878], [5.7616, -2.5946, 9.9194], [3.8465, -4.2994, 10.7883], [3.8321, -1.6941, 11.5985], [5.7649, -3.3928, 12.4759], [5.6923, -0.845, 13.4293], [3.8046, -2.5882, 14.1453], [9.6125, 4.2958, 14.8807], [5.7738, 6.0022, 9.9217], [11.5339, -4.296, 10.7794], [11.5386, -1.6887, 11.605], [5.7652, 5.2008, 12.4794], [13.5219, -0.8353, 13.4156], [11.5539, -2.5552, 14.1612], [9.6138, -4.287, 14.882], [7.6979, -6.9009, 9.9192], [13.4709, 0.0062, 10.7896], [5.7918, -6.0044, 11.6119], [7.7279, -7.7474, 12.5367], [7.644, -5.1403, 13.4088], [13.4212, 1.736, 14.1607], [11.5474, -0.0125, 14.8837]]}}}, "across [001]": {"the hops in one period of r²SCAN's route, each in some orientation and sense": [3, 2], "limiting hop": {"r²SCAN": 3, "PBEsol": 3, "RPBE": 3}, "migration barrier, eV": {"r²SCAN": 1.47, "PBEsol": 1.58, "RPBE": 1.32, "spread": "0.26 eV, or 18% of their mean size"}, "rates": {"r²SCAN unstable mode, i THz": 2.0, "r²SCAN Vineyard prefactor from form 1, in the fixed cell, THz": 4.2, "log10 of the passages over one such saddle each way, per second, over the number of defects in the lowest form": {"100 °C": {"r²SCAN": -7.2, "PBEsol": -8.7, "RPBE": -5.2, "spread": 3.5}, "300 °C": {"r²SCAN": -0.3, "PBEsol": -1.3, "RPBE": 1.0, "spread": 2.3}, "400 °C": {"r²SCAN": 1.6, "PBEsol": 0.8, "RPBE": 2.7, "spread": 1.9}}}, "log10 of the defect's own diffusion coefficient at 300 °C, in cm²/s": {"r²SCAN": -14.8, "PBEsol": -15.8, "RPBE": -13.5}, "limiting saddle, in r²SCAN": {"moving atoms": [{"element": "Ir", "off the straight line": 0.04, "neighbours": {"Ir": "1 at 2.40, 1 at 2.41, 1 at 2.73, 1 at 2.76"}, "Bader charge": -0.04, "moment": 0.43}], "structure": {"elements, in order": "Ir87", "positions": [[0.0, 0.0, 6.5], [3.845, 2.5793, 7.3598], [1.9225, 0.8598, 8.2195], [9.6125, -5.1585, 9.0793], [3.845, 0.0, 6.5], [7.69, 2.5793, 7.3598], [5.7675, 0.8598, 8.2195], [5.7675, 3.4391, 9.0793], [5.7675, 4.2988, 6.5], [1.9225, -1.7195, 7.3598], [7.69, 5.1586, 8.2195], [7.69, 7.7379, 9.0793], [5.7675, -4.2988, 6.5], [9.6125, -1.7195, 7.3598], [7.69, -3.439, 8.2195], [7.69, -0.8597, 9.0793], [7.69, 0.0, 6.5], [11.5349, 2.5793, 7.3598], [9.6125, 0.8598, 8.2195], [9.6125, 3.4391, 9.0793], [9.6125, 4.2988, 6.5], [5.7675, -1.7195, 7.3598], [3.845, -3.439, 8.2195], [3.845, -0.8597, 9.0793], [9.6125, -4.2988, 6.5], [13.4574, -1.7195, 7.3598], [11.5349, -3.439, 8.2195], [11.5349, -0.8597, 9.0793], [11.5349, 0.0, 6.5], [7.69, -6.0183, 7.3598], [13.4574, 0.8598, 8.2195], [5.7675, -5.1585, 9.0793], [3.8513, 1.7011, 9.9284], [1.9206, -0.0038, 10.8041], [9.6087, -6.0028, 11.6024], [3.8391, 0.8816, 12.4799], [3.8448, 3.4253, 13.3824], [1.97, 1.7394, 14.135], [7.6882, 1.7043, 9.9153], [5.7745, 0.008, 10.7791], [5.7628, 2.6086, 11.6053], [7.6861, 0.9166, 12.4807], [7.7055, 3.4256, 13.4185], [5.7634, 1.7156, 14.1712], [3.8613, -0.0023, 14.8965], [9.6097, 6.0021, 9.9367], [7.7022, 4.3118, 10.8091], [7.6735, 6.9363, 11.6069], [9.6307, 5.1816, 12.5811], [1.8459, -0.8551, 13.4647], [7.5521, 6.0227, 14.094], [5.752, 4.2782, 14.8789], [9.6201, -2.5913, 9.9228], [7.7104, -4.305, 10.7716], [7.6968, -1.6923, 11.6009], [9.6106, -3.4021, 12.4823], [9.6019, -0.8802, 13.3999], [7.6988, -2.599, 14.1568], [5.7631, -4.3278, 14.874], [11.5396, 1.706, 9.918], [9.6093, 0.0135, 10.7841], [9.6113, 2.632, 11.6182], [11.5337, 0.8967, 12.4649], [11.4953, 3.4339, 13.4093], [9.6141, 1.6745, 14.1067], [7.6931, -0.0078, 14.8952], [5.7595, -2.5984, 9.9253], [3.8285, -4.2887, 10.8025], [3.859, -1.6909, 11.5947], [5.7949, -3.4127, 12.4605], [5.8032, -0.8663, 13.3746], [4.0258, -2.539, 14.1669], [9.6082, 5.7206, 15.292], [5.7697, 5.9987, 9.9183], [11.5179, -4.3008, 10.7638], [11.5261, -1.6904, 11.5982], [5.7259, 5.1821, 12.4587], [13.4733, -0.8481, 13.3791], [11.5408, -2.5714, 14.1736], [9.6343, -4.3075, 14.9003], [7.6808, -6.8932, 9.9201], [13.4525, 0.0104, 10.7839], [5.7821, -5.993, 11.6087], [7.6997, -7.7322, 12.5455], [7.6987, -5.2152, 13.4219], [13.4032, 1.7305, 14.1394], [11.5472, -0.0138, 14.8666]]}}}}, "for reference, copper's vacancy on (111), calculated alike": {"migration barrier, eV": {"r²SCAN": 0.74, "PBEsol": 0.75, "RPBE": 0.63}, "activation energy, with its formation, eV": {"r²SCAN": 1.61, "PBEsol": 1.68, "RPBE": 1.35}}, "run_times": ["r²SCAN relaxation of the crystal, and its stresses in each functional, in the DFT code (1 atoms): 17 s on 16 vCPUs (AMD EPYC).", "r²SCAN relaxation of the clean face in the DFT code, 2 runs (11 to 15 atoms): 43 to 121 s each on 16 vCPUs (Intel Xeon).", "r²SCAN relaxation, 5 runs (87 to 180 atoms): 12 to 20 s each on one H100.", "r²SCAN single point, with a search for lower electronic states, in the DFT code, in which at least one calculation stopped for want of memory (88 atoms): 1,833 s on 16 vCPUs (AMD EPYC).", "r²SCAN single point, with a search for lower electronic states, in the DFT code, 8 runs (87 to 180 atoms): 57 to 250 s each on one H100.", "PBEsol single point, with a search for lower electronic states, in the DFT code, 15 runs (87 to 180 atoms): 15 to 38 s each on one H100.", "RPBE single point, with a search for lower electronic states, in the DFT code, 15 runs (87 to 180 atoms): 16 to 33 s each on one H100.", "r²SCAN vibrations in the DFT code (88 atoms): 109 s on one H100.", "search for forms and paths on a learned potential, 3 runs (87 to 179 atoms): 719 to 1,266 s each on 16 vCPUs (AMD EPYC, Intel Xeon).", "r²SCAN single points on proposed structures in the DFT code, 3 runs (87 atoms): 10 to 24 s each on one H100.", "r²SCAN climbing-image elastic band in the DFT code, 4 runs (87 atoms): 49 to 78 s each on one H100.", "r²SCAN vibrations, for some of the atoms, in the DFT code, 11 runs (87 atoms): 227 to 363 s each on one H100."]}